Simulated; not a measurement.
{"formula": "Nb6FeCu", "space_group": "I4/mmm", "property": "magnetic ground state among collinear orders", "method": {"name": "r²SCAN", "program": "dft", "known_error": "On metals of V to Ni other than oxides and halides in our tests, it told rightly whether a magnet has a net moment or is an antiferromagnet in 82 of 96, made strong magnets' net moments 14% too large on average, and gave moments to 13 of 22 that have no magnetic order. Its competing phases and elements may have used any of our builds. Put on one zero, their energies agreed within 0.13 meV per atom in nine of ten, but about one magnetic run in fifty ended in another state."}, "notes": ["The moments are spins alone, and a site's is that within a sphere whose radius is about 0.4 of its atom's shortest bond.", "A label such as Nb1 counts that element's sites, in the structure's order.", "r²SCAN puts the magnetic metals Cr, Fe and Co too low in energy beside many of their compounds, so one that has been made can seem unstable, most of all where that element is among its competing phases.", "Plain r²SCAN's moments in the antiferromagnetic metals that we tested were about right where the measured ones are large, but 1 to 2 μB too high where those are about 2 μB or less. Plain r²SCAN also gives moments, small or large, to many metals that have no magnetic order."], "caution": "Some of these results are doubtful; see the notes after them.", "values": {"magnetic_order": "antiferromagnetic", "kind_of_order_is_decided_in_this_method": true, "net_moment_μB_per_formula_unit": 0.0, "site_moments_μB": {"Nb1": [0.07, -0.07], "Nb2": [0.22, -0.22], "Fe": [2.39, -2.39], "Cu": [0.04, -0.04]}, "list_of_orders": [{"order": "the ground state's order (spins opposed in none of the Fe–Fe pairs at 4.63 Å and all at 6.97 Å)", "energy_meV_per_magnetic_atom": -26}, {"order": "spins opposed in half of the Fe–Fe pairs at 4.63 Å and half at 6.97 Å", "energy_meV_per_magnetic_atom": -7.9}, {"order": "parallel spins", "energy_meV_per_magnetic_atom": 0}, {"order": "spins opposed in all of the Fe–Fe pairs at 4.63 Å and half at 6.97 Å", "energy_meV_per_magnetic_atom": 2.4}]}, "structure": {"cell": {"a": 4.642, "c": 12.273}, "sites": [["Nb", "4e", 0, 0, 0.248], ["Nb", "8g", 0, 0.5, 0.1202], ["Fe", "2a", 0, 0, 0], ["Cu", "2b", 0, 0, 0.5]], "relaxed_in": "r²SCAN", "starting_structure": "a calculated one from the Alexandria database"}, "ground_state": {"method": "r²SCAN", "program": "dft", "energy_above_hull_meV_per_atom": 96}, "notes_on_the_results": {"notes": ["By their coarse meshes of k-points, the list's energies can be several meV off.", "Spins are parallel out to 6.56 Å, and opposed in all of the Fe–Fe pairs at 6.96 Å and in none at 9.28 Å. The spins form alternating (001) layers, 6.1 Å apart.", "This is the lowest state found from nine collinear starts. The list's distances and energies, per Fe, are from rougher runs with fewer k-points, on the structure relaxed from parallel spins. With the two compared states relaxed and with the full k-points, this state lies 27 meV per Fe below parallel spins. The list leaves out the state without moments, which lies at +386."]}}